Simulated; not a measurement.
{"formula": "Ag2AlF5", "space_group": "Immm", "property": "band gap", "method": {"name": "HSE06, without phonons or spin–orbit coupling, but for the values that name the coupling", "program": "dft", "known_error": "In our tests on 80 compounds of Cu or Ag, HSE06 missed the measured gap by 0.35 eV on average, and was usually too narrow."}, "notes": ["Coordinates of k are in the reciprocal axes of the conventional cell."], "values": {"band_gap_eV": 3.54, "gap_type": "indirect", "valence_top_at": "zone-boundary point k = (0, 0, 1)", "conduction_bottom_at": "Γ", "least_direct_gap_eV": 3.62, "least_direct_gap_at": "Γ", "band_gap_with_spin_orbit_eV": 3.49}, "structure": {"cell": {"a": 3.689, "b": 5.639, "c": 9.931}, "sites": [["Ag", "4i", 0, 0, 0.3527], ["Al", "2a", 0, 0, 0], ["F", "2b", 0, 0.5, 0.5], ["F", "8l", 0, 0.2247, 0.128]], "relaxed_in": "r²SCAN", "starting_structure": "a calculated one from the Alexandria database"}, "ground_state": {"method": "r²SCAN", "program": "dft", "energy_above_hull_meV_per_atom": 0, "band_gap_eV": 2.0, "magnetic_order": "none"}, "notes_on_the_results": {"notes": ["The gap with spin–orbit coupling is HSE06's, less the 0.05 eV that the coupling takes from the gap in r²SCAN on this structure."]}, "run_times": {"this_property": ["HSE06 single point (8 atoms, 96 k-points): 8 s on 16 vCPUs (AMD EPYC).", "r²SCAN+SOC single point with band energies (8 atoms, 96 k-points, with a search for the band edges over many further k-points): 8 s on 16 vCPUs (AMD EPYC).", "Together these used 4.3 vCPU-minutes.", "Of these, the runs added for a study of the band edges with spin–orbit coupling (methods run: r²SCAN+SOC) used 2.1 vCPU-minutes.", "A calculation may also rest on runs that weren't added for it."]}}